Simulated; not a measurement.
{"formula": "CeRu2P2", "space_group": "I4/mmm", "property": "a calculation that gave no result", "of": {"calculation": "magnetocrystalline anisotropy", "settings": {"functional": "r2SCAN", "self-consistent": false}}, "method": {"name": "magnetocrystalline anisotropy, for the crystal as relaxed in r²SCAN", "program": "dft"}, "notes": ["The remaining notes are on the crystal's structure and ground state.", "r²SCAN leaves the 4f electron of trivalent Ce at the Fermi level, which can make an insulator a metal. A partly filled 4f shell has several states in r²SCAN, and a calculation can end in one that is up to 0.1 eV per atom above the lowest.", "r²SCAN can give a metal moments that are too large, or that the real one lacks, and can choose the wrong order."], "caution": "The crystal's structure or ground state is in some doubt; see the notes after the results.", "structure": {"cell": {"a": 4.059, "c": 9.802}, "sites": [["Ce", "2a", 0, 0, 0], ["Ru", "4d", 0, 0.5, 0.25], ["P", "4e", 0, 0, 0.3714]], "relaxed_in": "r²SCAN", "starting_structure": "a calculated one from the Materials Project"}, "ground_state": {"method": "r²SCAN", "program": "dft", "energy_above_hull_meV_per_atom": 0, "magnetic_order": "ferromagnetic", "kind_of_order_is_decided_in_this_method": false}, "notes_on_the_results": {"notes": ["The anisotropy is not settled, since the spins' response to spin–orbit coupling could not be solved.", "The remaining notes are on the crystal's structure and ground state.", "Learned potentials relaxed some other structures of this formula and put them higher, and DFT didn't calculate them, so one may still be lower.", "The magnetic order is undecided, since the lowest states are too close to rank with confidence."]}, "run_times": {"this_calculation": ["r²SCAN single point with force-theorem magnetic anisotropy, stopped by an error (5 atoms, 512 k-points, spin-polarised): 18 s on 16 vCPUs (AMD EPYC)."]}}